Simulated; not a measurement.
{"formula": "CaGa2TeO6", "space_group": "C2/c", "property": "barrier to an ion's migration", "of": {"ion": "Ca", "charge": 2, "mechanism": "vacancy", "path": "the easiest"}, "method": {"name": "a search for hops in the learned potential PET-MAD, which gave no path to be calculated in r²SCAN", "program": "UPET 0.3.1 and ASE 3.30", "known_error": "For doubly charged ions in crystals without moments we have compared only four barriers with measurements, which plain r²SCAN missed by 0.1 to 0.3 eV, three of them too low."}, "notes": ["Within one search, any second potential only recalculates the energies, with no atom moved, and its figures aren't given here.", "The values leave out spin–orbit coupling.", "The remaining notes are on the crystal's structure and ground state.", "The gap in r²SCAN is typically 20 to 30% too narrow, by our tests."], "structure": {"cell": {"a": 10.372, "b": 9.229, "c": 5.845, "beta": 105.66}, "sites": [["Ca", "4e", 0, 0.0985, 0.25], ["Ga", "8f", 0.208, 0.4092, 0.2448], ["Te", "4e", 0, 0.7189, 0.25], ["O", "8f", 0.1032, 0.1244, 0.6601], ["O", "8f", 0.1189, 0.2503, 0.09], ["O", "8f", 0.1766, 0.4393, 0.5343]], "relaxed_in": "r²SCAN", "starting_structure": "a calculated one from the Alexandria database"}, "values": {"barrier_eV": null}, "ground_state": {"method": "r²SCAN", "program": "dft", "energy_above_hull_meV_per_atom": 84, "magnetic_order": "none"}, "notes_on_the_results": {"notes": ["No barrier is given, since the perfect crystal is unstable in the learned potential PET-MAD: relaxed from small random shifts, its atoms end up to 0.4 Å from their sites, and its energy falls by 9 meV per atom, which is too far for the search to follow hops between those sites. That rests on structures that the potential relaxed and DFT didn't."]}, "run_times": {"this_property": ["The learned potential PET-MAD, relaxations and nudged elastic bands for a vacancy's hops, unfinished (59 atoms): 24 s on 16 vCPUs (Intel Xeon)."]}}